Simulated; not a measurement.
{"title": "HF breaking the Ge–Si dimer bond of (*Si)₂(*SiF)GeF, on Si(100)-(2×1), with one F on each dimer atom", "sort": "cleavage of a dimer bond", "process": "chemical etching, by neutral molecules or atoms in a vacuum, with no ions, light or solvent", "equation": "(*Si)₂(*SiF)GeF + HF(g) → (*Si)₂GeF₂ + *SiHF", "notation": "A star marks an atom that is bound to the rest of the solid, a dot a dangling bond, and (g) one molecule or atom in the gas.", "surface": "Si(100)-(2×1), with one F on each dimer atom. Ge took the place of the reacting Si atom.", "molecules": ["HF, hydrogen fluoride"], "series": [{"series": "A molecule breaks one of a surface atom's bonds (the proton's relay: none; the surface: Si(100)-(2×1), with one F on each dimer atom; the site: 1; the bond: to *SiF (a dimer bond); the atom's end groups: F; the atom's bonds to the solid: 3; the reacting element: Ge)", "what_changes": "the etchant", "here": "HF"}, {"series": "A molecule breaks one of a surface atom's bonds (the etchant: HF; the proton's relay: none; the surface: Si(100)-(2×1), with one F on each dimer atom; the site: 1; the atom's end groups: F; the atom's bonds to the solid: 3; the reacting element: Ge; the kind of bond: one to the solid)", "what_changes": "the bond", "here": "to *SiF (a dimer bond)"}, {"series": "A molecule breaks one of a surface atom's bonds (the etchant: HF; the proton's relay: none; the surface: Si(100)-(2×1), with one F on each dimer atom; the site: 1; the bond: to *SiF (a dimer bond); the atom's end groups: F; the atom's bonds to the solid: 3)", "what_changes": "the reacting element", "here": "Ge"}, {"series": "A molecule breaks one of a surface atom's bonds (the etchant: HF; the proton's relay: none; the surface: Si(100)-(2×1), with one F on each dimer atom; the site: 1; the atom's end groups at first: F; the reacting element: Ge; the kind of bond: one to the solid; the earlier steps' gas: F₂)", "what_changes": "the number of earlier steps on that atom, and where an atom has unlike bonds the one that breaks", "here": "0, (*Si)₂(*SiF)GeF, bond to *SiF (a dimer bond)"}, {"series": "A molecule breaks one of a surface atom's bonds (the etchant: HX; the proton's relay: none; the surface: Si(100)-(2×1), with one X on each dimer atom; the site: 1; the bond: to *SiX (a dimer bond); the atom's end groups: X; the atom's bonds to the solid: 3; the reacting element: Ge)", "what_changes": "the halogen X", "here": "F"}], "method": {"slab": "The slab was cut from the bulk crystal, with 7 atomic layers and an H-capped back. The lowest 2 layers and their H are held. For this record DFT relaxed all but the 32 held atoms of the slab's 80 (GeSi₅₅H₁₆F₈), in a periodic cell of 10.87 by 10.87 Å at 90° (1.18 nm²) that is 25 Å high.", "dft": "Plane-wave PAW DFT, with a cutoff of 570 eV (around which the plane waves fade out), a 2×2 mesh of k-points shifted from Γ by 0.5 and 0.5 of a step, Gaussian smearing of 0.01 eV and a dipole correction. Each gas is one molecule in a box, at the same cutoff. Structures were converged on r²SCAN+rVV10's own forces, to 0.03 eV/Å unless a doubt says otherwise, by our optimiser, in which a learned potential only chooses the next point. Each energy is then a single point with a search for lower electronic states, magnetic ones included. The values in HSE06-D3(BJ), rev-vdW-DF2, RPBE and ωB97M-V are such single points on r²SCAN+rVV10's structures, and not those methods' own minima or saddles. RPBE has no dispersion term, so can put a state that dispersion binds, as it does a large adsorbed molecule, far too high.", "search": "Paths were searched with the potential PET-MAD (PET-MAD-S 1.6, learned from r²SCAN without spin), with D3(BJ) added. From 1 choice of reacting atoms it relaxed 102 poses with the bonds half made, tried to climb from 8 of them to saddles, and drove the bonds from 10 other starts, and found 12 paths, repeats included. 2 of the lowest paths were then tried in DFT. The record gives one that runs downhill from the gas if there is one, and otherwise the lowest, preferring those without side reactions. Each saddle has a negative curvature in DFT, and was followed down on both sides. A lower path, or another reaction altogether, may exist. Any barrier between the gas and the path's start wasn't searched for in DFT. Beside those counts, a second search from 25 new starts, with another learned potential, offered DFT one further path. The lowest product was also sought by a second search, from new starts. DFT also relaxed an adsorbed form that an earlier search had met on this surface, for this step or another. That gave the adsorbed complex.", "zero_point_terms": "They are harmonic, from the vibrations of 10 atoms at and around the reacting bonds, with all the others held.", "warnings": "The optimiser's points go through the program's interface for dynamics, which can warn of a trajectory's energy whenever the search jumps to an unrelated structure. A real change of electronic state at a given structure shows against its single point, and is then listed as a doubt."}, "known_errors": ["Where 17 saddles from the same search were set against experiments, mostly for small molecules on silicon and metals, r²SCAN+rVV10's energy from the gas was off by 0.38 eV on average (70% of their mean size), and too low in 16. Against seven measured activation energies of eliminations from silanes, halodisilanes and germanes in the gas, r²SCAN+rVV10 with zero-point terms was off by 0.18 eV on average (8%), and missed our mark on the changes between like reactions (0.28 eV off, or about 100% of their mean size). On those molecules ωB97M-V (7%) and CCSD(T) (5%) met our marks. The highest step of one atom's removal didn't predict the measured activation energies of eight whole etches of Si and SiO₂, and missed our mark. Three of those, all by halogens or their atoms, had a stage for which no path to a stable product was found, and the other five were off by 0.8 eV on average (about 80%).", "In a random 44 steps with a whole barrier, a harder search from another seed moved that by a mean 0.04 eV (3%), and lowered no highest saddle by over 0.05 eV, but in two it found only a barrier 0.3 or 0.5 eV (5 or 48%) higher. Of eight with a partial or stray path, it lowered one by 1.05 eV (75% of those barriers' mean). Of 11 with no barrier, it gave a saddle in one. ", "Energies are electronic ones, extrapolated to no smearing, with no zero-point, thermal or entropy terms and no spin–orbit coupling. They hold for this slab and coverage, and the slab's size wasn't varied for this case."], "reacting_bonds": {"mechanism_searched": "The reacting Ge atom gains F, and the Si atom from which it parts gains H.", "site_and_mechanism": "directly", "bonds_to_form": ["Ge49–F81", "Si52–H82"], "bonds_to_break": ["F81–H82", "Ge49–Si52"]}, "outcome": "One saddle was found on the path.", "values": [{"quantity": "barrier", "definition": "The energy of the saddle less that of the adsorbed complex. The path itself starts 0.24 eV above the latter, and no barrier between those two was calculated.", "eV": {"r²SCAN+rVV10": 1.73, "HSE06-D3(BJ)": 1.77, "rev-vdW-DF2": 1.59, "RPBE": 1.62, "ωB97M-V": 1.9}, "agreement": "The slab's 4 methods with dispersion span 0.31 eV, or 18% of r²SCAN+rVV10's value.", "zero_point_term_to_add_eV": {"r²SCAN+rVV10": -0.09}}, {"quantity": "saddle's energy from the gas", "definition": "The energy of the saddle less that of the reactants apart. It's negative where the saddle lies below the gas's level.", "eV": {"r²SCAN+rVV10": 1.15, "HSE06-D3(BJ)": 1.3, "rev-vdW-DF2": 1.09, "RPBE": 1.49, "ωB97M-V": 1.34}, "agreement": "The slab's 4 methods with dispersion agree on the sign, and span 0.25 eV, or 22% of r²SCAN+rVV10's value. RPBE, without dispersion, has the same sign as r²SCAN+rVV10.", "zero_point_term_to_add_eV": {"r²SCAN+rVV10": -0.01}}, {"quantity": "reverse barrier", "definition": "The energy of the saddle less that of the path's end.", "eV": {"r²SCAN+rVV10": 1.96, "HSE06-D3(BJ)": 1.84, "rev-vdW-DF2": 1.72, "RPBE": 1.59, "ωB97M-V": 2.16}, "agreement": "The slab's 4 methods with dispersion span 0.44 eV, or 22% of r²SCAN+rVV10's value.", "zero_point_term_to_add_eV": {"r²SCAN+rVV10": -0.04}}, {"quantity": "adsorption energy", "definition": "The energy of the adsorbed complex less that of the reactants apart. It's negative where the gas binds, before it reacts. Only places near the reacting sites were searched.", "eV": {"r²SCAN+rVV10": -0.58, "HSE06-D3(BJ)": -0.46, "rev-vdW-DF2": -0.5, "RPBE": -0.13, "ωB97M-V": -0.56}, "agreement": "The slab's 4 methods with dispersion agree on the sign, and span 0.12 eV, or 21% of r²SCAN+rVV10's value. RPBE, without dispersion, has the same sign as r²SCAN+rVV10.", "zero_point_term_to_add_eV": {"r²SCAN+rVV10": 0.07}}, {"quantity": "reaction energy", "definition": "The energy of the path's end less that of the reactants apart. It's negative where the step releases energy. The product is the minimum in which this path ends, and may not be the lowest.", "eV": {"r²SCAN+rVV10": -0.81, "HSE06-D3(BJ)": -0.54, "rev-vdW-DF2": -0.63, "RPBE": -0.11, "ωB97M-V": -0.82}, "agreement": "The slab's 4 methods with dispersion agree on the sign, and span 0.28 eV, or 35% of r²SCAN+rVV10's value. RPBE, without dispersion, has the same sign as r²SCAN+rVV10.", "zero_point_term_to_add_eV": {"r²SCAN+rVV10": 0.02}}], "rate_constants": {"about": "log₁₀ of rates in s⁻¹ over one saddle at one site, by harmonic transition-state theory. Each takes its method's energies, and r²SCAN+rVV10's quantum vibrations of the atoms that the zero-point terms cover, with those under 50 cm⁻¹ raised to that. The spread is that of the methods with dispersion. It isn't the whole error, since tunnelling, other paths, anharmonic motion and the other atoms' entropy are left out. None is given where a barrier is too low for the theory, or from a molecule that the method binds by under 3kT. They haven't been checked against measurements, and aren't rates of growth or etching.", "tables": [{"of": "From the gas over the saddle. It's for a free site and an ideal gas at 1 Torr, and holds while adsorbed molecules mostly desorb again. None is given where they would mostly fill the site.", "rates": [{"celsius": 25, "log10_per_second": {"r²SCAN+rVV10": -15.9, "HSE06-D3(BJ)": -18.4, "rev-vdW-DF2": -14.9, "RPBE": -21.6, "ωB97M-V": -19.1}, "spread_in_decades": 4.2}, {"celsius": 250, "log10_per_second": {"r²SCAN+rVV10": -7.7, "HSE06-D3(BJ)": -9.2, "rev-vdW-DF2": -7.2, "RPBE": -11.0, "ωB97M-V": -9.6}, "spread_in_decades": 2.4}, {"celsius": 600, "log10_per_second": {"r²SCAN+rVV10": -3.3, "HSE06-D3(BJ)": -4.2, "rev-vdW-DF2": -3.0, "RPBE": -5.2, "ωB97M-V": -4.4}, "spread_in_decades": 1.4}]}, {"of": "From the adsorbed complex over the saddle. The molecule can desorb instead, so this doesn't rank gases by how readily they react.", "rates": [{"celsius": 25, "log10_per_second": {"r²SCAN+rVV10": -15.0, "HSE06-D3(BJ)": -15.7, "rev-vdW-DF2": -12.7, "RPBE": null, "ωB97M-V": -18.0}, "spread_in_decades": 5.3}, {"celsius": 250, "log10_per_second": {"r²SCAN+rVV10": -3.0, "HSE06-D3(BJ)": -3.4, "rev-vdW-DF2": -1.7, "RPBE": null, "ωB97M-V": -4.7}, "spread_in_decades": 3.0}, {"celsius": 600, "log10_per_second": {"r²SCAN+rVV10": 3.4, "HSE06-D3(BJ)": 3.2, "rev-vdW-DF2": 4.2, "RPBE": null, "ωB97M-V": 2.4}, "spread_in_decades": 1.8}]}, {"of": "Backwards from the path's end over the saddle.", "rates": [{"celsius": 25, "log10_per_second": {"r²SCAN+rVV10": -19.8, "HSE06-D3(BJ)": -17.7, "rev-vdW-DF2": -15.8, "RPBE": -13.6, "ωB97M-V": -23.1}, "spread_in_decades": 7.3}, {"celsius": 250, "log10_per_second": {"r²SCAN+rVV10": -5.6, "HSE06-D3(BJ)": -4.4, "rev-vdW-DF2": -3.3, "RPBE": -2.1, "ωB97M-V": -7.5}, "spread_in_decades": 4.2}, {"celsius": 600, "log10_per_second": {"r²SCAN+rVV10": 1.9, "HSE06-D3(BJ)": 2.6, "rev-vdW-DF2": 3.3, "RPBE": 4.0, "ωB97M-V": 0.8}, "spread_in_decades": 2.5}]}]}, "notes": ["A separate search over sites and conformers found no product of this equation alone that lies more than 0.05 eV below this path's."], "states": {"about": "All of these are r²SCAN+rVV10's, unless a key names another method. An atom's number is its place in the cell, and a bonded neighbour is any atom within about 1.3 times the sum of the covalent radii, which at a saddle can be a mere contact. Energies count from the surface before the step, with any arriving gas far away. An imaginary wavenumber is from DFT's curvature along a direction that the optimiser's model gave, so its size is a lower limit. Stiff vibrations are the harmonic ones above 1300 cm⁻¹, of the atoms around the reacting bonds alone. Bader's charges are left out where their basins were doubtful, and on a slab with covalent bonds between like atoms, where their signs can mislead. Löwdin's are on another scale, and are too positive by the electrons that their orbitals miss, as their mean shows. A slab's gap and edges are those of the whole thin slab at its k-points, surface states and underside included, so they aren't the material's own. Those points omit Γ, so they can overstate even the slab's gap, and serve only to compare states. Where a molecule has no bound empty level, its LUMO is a state of its box. The dipole is the whole cell's, and is positive where its positive end is on top.", "in_order": [{"state": "the surface before the step", "is": "a minimum", "lengths_Å": {"Ge49–Si52": 2.46}, "bonded_neighbours_Å": {"Ge49": "F73 1.75, Si48 2.39, Si41 2.39, Si52 2.46", "Si52": "F76 1.60, Si43 2.35, Si44 2.35, Ge49 2.46"}, "loewdin_charges_e": {"Ge49": 0.53, "Si52": 0.73, "mean of all atoms": 0.04}, "gap_eV": {"r²SCAN+rVV10": 1.43, "HSE06-D3(BJ)": 1.88}, "band_edges_from_the_vacuum_eV": {"r²SCAN+rVV10": {"highest_filled": -6.86, "lowest_empty": -5.43}, "HSE06-D3(BJ)": {"highest_filled": -7.23, "lowest_empty": -5.35}}, "dipole_e_Å": -1.1}, {"state": "the arriving gas", "is": "a molecule of HF", "lengths_Å": {"F81–H82": 0.92}, "stiff_vibrations_per_cm": [4095], "bonded_neighbours_Å": {"F81": "H82 0.92", "H82": "F81 0.92"}, "loewdin_charges_e": {"F81": -0.46, "H82": 0.53, "mean of all atoms": 0.04}, "homo_lumo_gap_eV": {"r²SCAN+rVV10": 9.73, "HSE06-D3(BJ)": 10.74}}, {"state": "the adsorbed complex", "is": "a minimum off the path, the lowest that was found with the gas whole, which may lie at another site", "energy_eV": -0.58, "lengths_Å": {"F81–H82": 0.95, "H82–F73": 1.65, "F81–Si48": 3.01}, "stiff_vibrations_per_cm": [3568], "bonded_neighbours_Å": {"Si48": "Si56 2.35, Si36 2.35, Si33 2.36, Ge49 2.38", "F73": "Ge49 1.79", "F81": "H82 0.95", "H82": "F81 0.95"}, "loewdin_charges_e": {"Si48": 0.01, "F73": -0.46, "F81": -0.47, "H82": 0.49, "mean of all atoms": 0.04}, "gap_eV": {"r²SCAN+rVV10": 1.44, "HSE06-D3(BJ)": 1.89}, "dipole_e_Å": -1.0}, {"state": "the path's start", "is": "a minimum", "energy_eV": -0.34, "lengths_Å": {"Ge49–F81": 3.12, "Si52–H82": 2.97, "F81–H82": 0.93, "Ge49–Si52": 2.46}}, {"state": "the saddle", "is": "a saddle", "energy_eV": 1.15, "lengths_Å": {"Ge49–F81": 2.09, "Si52–H82": 2.11, "F81–H82": 1.01, "Ge49–Si52": 3.14}, "angles_deg": {"H82–F81–Ge49": 82, "Si52–Ge49–F81": 69, "F81–H82–Si52": 164, "Ge49–Si52–H82": 44}, "imaginary_wavenumber_per_cm": 226, "stiff_vibrations_per_cm": [2316], "bonded_neighbours_Å": {"Ge49": "F73 1.77, F81 2.09, Si48 2.37, Si41 2.37", "Si52": "F76 1.62, Si43 2.36, Si44 2.36", "F81": "H82 1.01, Ge49 2.09", "H82": "F81 1.01"}, "loewdin_charges_e": {"Ge49": 0.76, "Si52": 0.5, "F81": -0.36, "H82": 0.38, "mean of all atoms": 0.04}, "gap_eV": {"r²SCAN+rVV10": 1.42, "HSE06-D3(BJ)": 1.88}, "dipole_e_Å": -0.97}, {"state": "the path's end", "is": "a minimum", "energy_eV": -0.81, "lengths_Å": {"Ge49–F81": 1.73, "Si52–H82": 1.48, "F81–H82": 2.37, "Ge49–Si52": 4.09}, "stiff_vibrations_per_cm": [2264], "bonded_neighbours_Å": {"Ge49": "F81 1.73, F73 1.76, Si48 2.38, Si41 2.38", "Si52": "H82 1.48, F76 1.61, Si43 2.35, Si44 2.35", "F81": "Ge49 1.73", "H82": "Si52 1.48"}, "loewdin_charges_e": {"Ge49": 1.04, "Si52": 0.82, "F81": -0.46, "H82": -0.04, "mean of all atoms": 0.04}, "gap_eV": {"r²SCAN+rVV10": 1.45, "HSE06-D3(BJ)": 1.91}, "dipole_e_Å": -1.03}]}, "structures": {"about": "Positions in Å of the reacting groups and the atoms that hold them, with the vacuum along +z. The minima and saddles are r²SCAN+rVV10's. The slab is periodic in its plane, so two bonded atoms may be printed a cell apart.", "the path's start": "Si41 4.16 6.78 13.76; Si43 4.01 1.40 13.72; Si44 6.75 4.14 13.75; Si48 1.37 3.99 13.70; Ge49 3.21 4.91 14.92; Si52 4.95 3.18 14.93; F73 2.67 5.28 16.54; F76 5.33 2.77 16.44; F81 5.48 5.41 17.00; H82 5.54 4.61 17.46", "the saddle": "Si41 4.22 6.83 13.67; Si43 4.04 1.43 13.75; Si44 6.72 4.12 13.75; Si48 1.32 3.94 13.66; Ge49 2.81 5.34 14.87; Si52 5.02 3.13 15.07; F73 1.66 6.49 15.57; F76 5.75 2.40 16.32; F81 3.24 4.91 16.87; H82 3.89 4.26 16.44", "the path's end": "Si41 4.19 6.83 13.69; Si43 4.02 1.39 13.73; Si44 6.76 4.13 13.73; Si48 1.32 3.96 13.69; Ge49 2.63 5.53 14.92; Si52 5.52 2.64 15.06; F73 1.45 6.70 15.47; F76 6.60 1.56 15.57; F81 3.23 4.92 16.42; H82 4.90 3.25 16.25"}, "run_times": ["r²SCAN+rVV10 relaxation, with the learned potential PET-MAD choosing the steps, 8 runs (80 to 82 atoms): 29 to 106 s each on 16 vCPUs (AMD EPYC, Intel Xeon).", "r²SCAN+rVV10 single point, with a search for lower electronic states, 11 runs (80 to 82 atoms): 47 to 262 s each on 16 vCPUs (AMD EPYC, Intel Xeon).", "search for the step's paths with the learned potential PET-MAD and D3(BJ) (82 atoms): 1,908 s on 16 vCPUs (AMD EPYC).", "starts for a second search with the learned potential PET-MAD and D3(BJ) (82 atoms): 280 s on 8 vCPUs (AMD EPYC).", "searches for saddles and their ends with a learned potential, and not DFT (82 atoms): 26 s on one shared H100.", "single points on a second search's paths with the learned potential PET-MAD and D3(BJ) (82 atoms): 32 s on 4 vCPUs (AMD EPYC).", "r²SCAN+rVV10 relaxation of a molecule in the DFT code, with the learned potential PET-MAD choosing the steps (2 atoms): 11 s on 8 vCPUs (AMD EPYC).", "r²SCAN+rVV10 single point of a molecule in the DFT code, with a search for lower electronic states (2 atoms): 17 s on 8 vCPUs (AMD EPYC).", "r²SCAN+rVV10 search for saddles and their ends in the DFT code, with the learned potential PET-MAD choosing the steps (82 atoms): 583 s on 16 vCPUs (AMD EPYC).", "search for the lowest product with the learned potential PET-MAD and D3(BJ) (82 atoms): 205 s on 16 vCPUs (AMD EPYC).", "first guesses at the step's saddles with the learned potential PET-MAD and D3(BJ) (82 atoms): 190 s on 16 vCPUs (Intel Xeon).", "relaxations with a learned potential, and not DFT (82 atoms): 43 s on one shared H100.", "checks of the proposed structures with the learned potential PET-MAD and D3(BJ) (82 atoms): 14 s on 8 vCPUs (AMD EPYC).", "rev-vdW-DF2 single point of a molecule in the DFT code, with a search for lower electronic states (2 atoms): 9 s on 8 vCPUs (AMD EPYC).", "RPBE single point of a molecule in the DFT code, with a search for lower electronic states (2 atoms): 6 s on 8 vCPUs (AMD EPYC).", "HSE06-D3(BJ) single point of a molecule in the DFT code, with a search for lower electronic states (2 atoms): 12 s on 8 vCPUs (AMD EPYC).", "ωB97M-V single point of a molecule in the DFT code, with a search for lower electronic states (2 atoms): 30 s on 8 vCPUs (AMD EPYC).", "rev-vdW-DF2 single point, with a search for lower electronic states (80 atoms): 36 s on 16 vCPUs (AMD EPYC).", "RPBE single point, with a search for lower electronic states (80 atoms): 35 s on 16 vCPUs (AMD EPYC).", "HSE06-D3(BJ) single point, with a search for lower electronic states (80 atoms): 17 s on one H100.", "ωB97M-V single point, with a search for lower electronic states (80 atoms): 38 s on one H200.", "rev-vdW-DF2 single points on 3 structures in the DFT code, with a search for lower electronic states (82 atoms): 135 s on 16 vCPUs (AMD EPYC).", "RPBE single points on 3 structures in the DFT code, with a search for lower electronic states (82 atoms): 91 s on 16 vCPUs (AMD EPYC).", "HSE06-D3(BJ) single points on 3 structures in the DFT code, with a search for lower electronic states (82 atoms): 57 s on one H100.", "ωB97M-V single points on 3 structures in the DFT code, with a search for lower electronic states (82 atoms): 117 s on one H100.", "r²SCAN+rVV10 force constants by finite differences in the DFT code, 4 runs (80 to 82 atoms): 564 to 808 s each on 16 vCPUs (AMD EPYC, Intel Xeon).", "r²SCAN+rVV10 force constants by finite differences in the DFT code (2 atoms): 25 s on 8 vCPUs (AMD EPYC)."]}